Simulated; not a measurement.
{"formula": "CaMgO2", "space_group": "Pnma", "property": "spin–orbit splittings at the band edges", "method": {"name": "r²SCAN with spin–orbit coupling", "program": "dft", "known_error": "In our tests on 11 semiconductors with no atom heavier than tellurium, r²SCAN's split-off energies were typically 5% under the measured ones (in Carrier and Wei, arXiv:cond-mat/0403409), while its gaps are usually too narrow, and its spin splittings have had only one test against measurement (Sakano et al., arXiv:1205.3005)."}, "notes": ["The bands, and so the gap, were made self-consistent with spin–orbit coupling, with no atom moved.", "The crystal has an inversion, which with time reversal keeps every level twofold, so no band's spins are split.", "The remaining notes are on the crystal's structure and ground state.", "The gap in r²SCAN is typically 20 to 30% too narrow, by our tests."], "values": {"r²SCAN_gap_without_the_coupling_eV": 4.07, "r²SCAN_gap_with_the_coupling_eV": 4.07, "valence_top_at": "Γ", "conduction_bottom_at": "Γ", "valence_spin_splitting_meV": 0, "valence_spin_splitting_coefficient_α_eV_Å": 0, "conduction_spin_splitting_meV": 0, "conduction_spin_splitting_coefficient_α_eV_Å": 0}, "structure": {"cell": {"a": 5.503, "b": 3.222, "c": 10.611}, "sites": [["Ca", "4c", 0.095, 0.25, 0.1413], ["Mg", "4c", 0.4057, 0.25, 0.8918], ["O", "4c", 0.1436, 0.25, 0.7526], ["O", "4c", 0.223, 0.25, 0.4856]], "relaxed_in": "r²SCAN", "starting_structure": "a calculated one from the Open Quantum Materials Database"}, "ground_state": {"method": "r²SCAN", "program": "dft", "energy_above_hull_meV_per_atom": 102, "magnetic_order": "none"}, "notes_on_the_results": {"notes": ["Without the coupling, neither edge is a threefold level that lies clear of the other bands, so no split-off energy is given."]}, "run_times": {"this_property": ["r²SCAN+SOC single point with band energies (16 atoms, 60 k-points, with a search for the band edges over many further k-points): 12 s on 16 vCPUs (AMD EPYC)."]}}